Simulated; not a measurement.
{"formula": "PdPt3Te8", "space_group": "C2/m", "property": "optical response and colour of a metal", "method": {"name": "r²SCAN+rVV10", "program": "dft", "known_error": "In our tests on 21 metals, its reflectance near 633 nm missed the measured one by 4 percentage points in the median, but by 19 to 28 in copper, TiN and AuAl₂, and in an earlier test by 38 in VN."}, "notes": ["The spectrum is that of independent particles, without local fields or spin–orbit coupling. The free electrons' damping isn't calculated, but taken as 0.1 eV. The transitions between bands are smeared by 0.1 eV, and their lifetimes, which would smooth peaks and dips, are left out.", "A reflectance is a flat surface's at normal incidence, and the colour is that of its mirror reflection in daylight. They and ε are means over polarisations. The film is free-standing and has that mean ε, and the sunlight is AM1.5G. The sphere is far smaller than the wavelength, and a value for a range is a mean over photon energy.", "Local fields would change ε most for light polarised perpendicular to its layers.", "The lowest plasmon is taken as the first energy at which ε₁ rises through zero with an ε₂ under 2, or under 5 if that zero is sharp. The strongest peak of energy loss can lie far higher. Over 8 eV ε₁ often grazes zero, so the plasmon can be many eV wide, and another zero could have counted. Its energy hasn't been tested against measurement."], "values": {"unscreened_plasma_energy_of_free_electrons_eV": 3.95, "least_unscreened_plasma_energy_over_polarisations_eV": 3.63, "polarisation_of_plasmon_and_onset": "in the direction in which the crystal conducts best", "lowest_plasmon_eV": 19.01, "interband_onset_eV": null, "reflectance_percent": {"450 nm": 66, "550 nm": 68, "633 nm": 66, "650 nm": 65}, "permittivity_at_633_nm": {"ε1": -8.6, "ε2": 30}, "interband_ε2": {"0.5 eV": 58, "0.75 eV": 46, "1 eV": 42, "1.25 eV": 38, "1.5 eV": 35, "2 eV": 29, "3 eV": 9.4, "5 eV": 5.6}, "plasmonic_quality_−ε1/ε2_at_633_nm": 0.29, "colour_CIELAB": {"L*": 86, "a*": -2, "b*": 1, "C*": 2}, "sunlight_absorbed_by_an_opaque_piece_percent": 35, "daylight_through_a_10_nm_film_percent": 17, "width_of_hyperbolic_range_eV": 0.0, "absorption_of_a_small_sphere_in_water_um2_per_um3": {"400 to 700 nm": 15, "700 to 1350 nm": 3.9}, "mean_interband_ε2_from_800_to_2500_nm": 42}, "structure": {"cell": {"a": 10.484, "b": 8.088, "c": 8.743, "beta": 126.67}, "sites": [["Pd", "2a", 0, 0, 0], ["Pt", "2b", 0, 0.5, 0], ["Pt", "4f", 0.25, 0.25, 0.5], ["Te", "4i", 0.0355, 0, 0.3398], ["Te", "4i", 0.4615, 0, 0.6654], ["Te", "8j", 0.2122, 0.2501, 0.1669]], "relaxed_in": "r²SCAN+rVV10", "starting_structure": "a calculated one from the Alexandria database"}, "ground_state": {"method": "r²SCAN+rVV10", "program": "dft", "energy_above_hull_meV_per_atom": 1, "magnetic_order": "none"}, "notes_on_the_results": {"notes": ["The free electrons' plasma energy is 3.95 eV (4.2 along b, 4.0 nearly perpendicular to the ab plane and 3.6 at 4° from a). The plasmon is given for light polarised in the direction in which the crystal conducts best. That polarisation's ε₁ first rises through zero at 0.71 eV, but with an ε₂ of 52 that is too damped to count as a plasmon. The lowest zero that is sharp, or has little loss, is the plasmon at 19.01 eV.", "Up to 8 eV, the mean ε₂ of the transitions between bands has a local peak of 6.9 at 4.4 eV. For light polarised in the direction in which the crystal conducts best, the ε₂ of the transitions between bands is already over 1 at 0.3 eV, the lowest energy that is looked at, so no onset is given. A clear window, in which it stays under 1 just above the plasmon, is looked for only where the plasmon lies under 5 eV.", "At 633 nm, depending on the polarisation, the reflectance runs from 61 to 69%, a contrast of 8 points.", "Between 0.5 and 5 eV, a small sphere of it in water absorbs with its most prominent peak at 3.80 eV, where its cross-section for each volume is 67 μm² per μm³ and ε is −2.1 + 5.6i for the polarisation that absorbs most. The sphere's plasmon needs ε₁ near −3.5 and a small ε₂.", "From 5.44 eV to 6.60 eV, ε₁ is negative for one polarisation and positive for another, and that is the widest of several such stretches. But to count as hyperbolic it has to be larger in size than ε₂ in both, and no such range is 0.05 eV wide. Within that stretch it comes nearest at 6.32 eV, where ε is −1.3 + 4.4i along a and 0.48 + 5.8i along b."]}, "run_times": {"this_property": ["r²SCAN+rVV10 single point with independent-particle optics (12 atoms, 189 k-points, 205 bands, k·p interpolation between the k-points): 91 s on 16 vCPUs (AMD EPYC)."]}}